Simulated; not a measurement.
{"formula": "Y5Zn2Sb", "space_group": "I4/mcm", "property": "electric field gradients and quadrupole couplings", "method": {"name": "r²SCAN", "program": "dft", "known_error": "In our tests on 74 crystals, 83 quadrupole couplings of various elements lay typically 10% from the measured ones, and within 25% four times in five, though small ones can be far off."}, "notes": ["The gradients are for atoms at rest. Vzz is the tensor's principal value of largest size. A coupling is the size of eQVzz/h, for the isotope's tabulated quadrupole moment Q (Stone, IAEA, INDC(NDS)-0833, 2021). A site's number counts its element's sites in the structure's order.", "Spin–orbit coupling is left out, which can move the gradients at and beside Sb. In our tests it moved some heavy elements' by next to nothing, and Bi's in Bi₂Se₃ by over half."], "caution": "Some of these results are doubtful; see the notes after them.", "structure": {"cell": {"a": 8.083, "c": 12.848}, "sites": [["Y", "4c", 0, 0, 0], ["Y", "16l", 0.1558, 0.6558, 0.1434], ["Zn", "8h", 0.3643, 0.8643, 0], ["Sb", "4a", 0, 0, 0.25]], "relaxed_in": "r²SCAN", "starting_structure": "a calculated one from the Alexandria database"}, "values": {"sites": {"Y1": {"Vzz_1e21_V_per_m2": 8.99, "asymmetry": 0.0}, "Y2": {"Vzz_1e21_V_per_m2": -2.48, "asymmetry": 0.11}, "Zn": {"Vzz_1e21_V_per_m2": -4.73, "asymmetry": 0.31, "isotope": "67Zn", "quadrupole_coupling_size_MHz": 13.9, "highest_NQR_line_MHz": 4.11}, "Sb": {"Vzz_1e21_V_per_m2": -6.28, "asymmetry": 0.0, "Vzz_axis": "along c (towards a neighbouring Y)", "isotope": "121Sb", "quadrupole_coupling_size_MHz": 82.5, "highest_NQR_line_MHz": 24.7}}}, "ground_state": {"method": "r²SCAN", "program": "dft", "energy_above_hull_meV_per_atom": 0, "magnetic_order": "none"}, "notes_on_the_results": {"notes": ["By Löwdin's projections, Sb's p orbital along the axis of Vzz holds 1.34 electrons, and the two across it 1.31 each on average. These counts move charge from anions to cations, so they compare only between sites with like neighbours, and to about 0.03 electron. In our tests an imbalance of under 0.2 electron followed the gradient poorly.", "At Y1, Y2 and Zn, a coarser mesh of k-points may change the gradient by up to a quarter, or by 0.04 × 10²¹ V/m² where it is small."]}, "run_times": {"this_property": ["r²SCAN single point with electric field gradients (16 atoms, 8×8×8 k-mesh): 17 s on 16 vCPUs (AMD EPYC).", "r²SCAN single point with electric field gradients (16 atoms, 6×6×6 k-mesh): 30 s on 4 vCPUs (AMD EPYC).", "r²SCAN single point (16 atoms, 6×6×6 k-mesh): 42 s on 4 vCPUs (AMD EPYC).", "Together these used 9.3 vCPU-minutes."]}}